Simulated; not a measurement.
{"formula": "Zr3Ni2Zn3", "space_group": "P-62m", "property": "electric field gradients and quadrupole couplings", "method": {"name": "r²SCAN", "program": "our DFT code", "known_error": "In our tests on 74 crystals, 83 quadrupole couplings of various elements lay typically 10% from the measured ones, and within 25% four times in five, though small ones can be far off."}, "notes": ["The gradients are for atoms at rest. Vzz is the tensor's principal value of largest size. A coupling is the size of eQVzz/h, for the isotope's tabulated quadrupole moment Q (Stone, IAEA, INDC(NDS)-0833, 2021).", "The gradient at Ni is less sure than the known error says. In our repeats of gradients over 0.3 × 10²¹ V/m² that passed our other checks, our DFT code's and VASP's sizes differed by over a quarter at 17 of 48 sites of Ni and 12 of 44 of Ir, against 4% of all others."], "caution": "Some of these results are doubtful; see the notes after them.", "values": {"sites": {"Zr": {"Vzz_1e21_V_per_m2": 7.41, "asymmetry": 0.36, "isotope": "91Zr", "quadrupole_coupling_size_MHz": 31.5, "highest_NQR_line_MHz": 9.23}, "Ni": {"Vzz_1e21_V_per_m2": 5.47, "asymmetry": 0.0, "isotope": "61Ni", "quadrupole_coupling_size_MHz": 21.4, "highest_NQR_line_MHz": 10.7}, "Zn": {"Vzz_1e21_V_per_m2": -4.37, "asymmetry": 0.8, "Vzz_axis": "at right angles to c", "isotope": "67Zn", "quadrupole_coupling_size_MHz": 12.9, "highest_NQR_line_MHz": 3.52}}}, "structure": {"cell": {"a": 6.741, "c": 3.395}, "sites": [["Zr", "3f", 0.4144, 0, 0], ["Ni", "2d", "1/3", "2/3", 0.5], ["Zn", "3g", 0.7675, 0, 0.5]], "relaxed_in": "r²SCAN", "starting_structure": "a guess, made by putting other elements into a known structure and scaling its cell"}, "ground_state": {"method": "r²SCAN", "program": "our DFT code", "energy_above_hull_meV_per_atom": 57, "magnetic_order": "none"}, "notes_on_the_results": {"notes": ["At Zr and Ni, a coarser mesh of k-points may change the gradient by up to a quarter, or by 0.04 × 10²¹ V/m² where it is small.", "Where the asymmetry is near 1, Vzz's sign and axis say little."]}, "run_times": {"this_property": ["Our DFT code, r²SCAN single point with electric field gradients (8 atoms, 3,456 k-points): 22 s on 16 vCPUs (AMD EPYC).", "Our DFT code, r²SCAN single point with electric field gradients (8 atoms, 1,900 k-points): 50 s on 4 vCPUs (AMD EPYC).", "Together these used 9.2 vCPU-minutes."]}}